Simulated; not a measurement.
{"formula": "C4H14N2O10Te2V2", "space_group": "P-1", "property": "electronic permittivity and Born charges", "method": {"name": "HSE06 perturbation theory, with the ions held, on the structure from r²SCAN+U+rVV10 (U = 1 eV on V)", "program": "dft", "known_error": "In our tests of HSE06 on 19 crystals without moments, the electronic permittivity was typically 2% from the measured one, and at worst 35% too low, but no tested crystal was molecular or hydrogen-bonded."}, "notes": ["The indices and the reflectance, at normal incidence, hold well below the gap and above the vibrations, and the polarisability is by Clausius and Mossotti's relation. A single permittivity is a mean over directions, and the single index and the reflectance follow from the mean electronic permittivity. The principal indices are listed lowest first, and the birefringence is their spread.", "Tensors have x along a and y in the plane of a and b, and a Born tensor is that of the atom at its site's listed position, with a row for each direction of the field. An element's sites are numbered in the structure's order.", "The structure's stability wasn't tested in HSE06.", "The values leave out spin–orbit coupling.", "The remaining notes are on the crystal's structure and ground state.", "In our tests on oxides, the gap in r²SCAN with a U missed measured ones by 0.5 eV on average, and was about as often too wide as too narrow."], "structure": {"cell": {"a": 5.602, "b": 6.364, "c": 9.428, "alpha": 84.09, "beta": 84.74, "gamma": 80.18}, "sites": [["N", "2i", 0.2008, 0.1706, 0.1644], ["H", "2i", 0.1192, 0.1401, 0.0764], ["H", "2i", 0.0819, 0.286, 0.2183], ["H", "2i", 0.2311, 0.0328, 0.2316], ["H", "2i", 0.2372, 0.4906, 0.9735], ["H", "2i", 0.3305, 0.5858, 0.1255], ["H", "2i", 0.4601, 0.7614, 0.7945], ["H", "2i", 0.4691, 0.8628, 0.9601], ["V", "2i", 0.1738, 0.2556, 0.7139], ["C", "2i", 0.3861, 0.4736, 0.0435], ["C", "2i", 0.4323, 0.2479, 0.114], ["O", "2i", 0.0319, 0.8283, 0.3905], ["O", "2i", 0.1218, 0.1526, 0.877], ["O", "2i", 0.1414, 0.5246, 0.7102], ["O", "2i", 0.3433, 0.4543, 0.4263], ["O", "2i", 0.4845, 0.1515, 0.6556], ["Te", "2i", 0.3226, 0.7194, 0.5063]], "relaxed_in": "r²SCAN+U+rVV10 (U = 1 eV on V)", "starting_structure": "a measured one from the Crystallography Open Database"}, "values": {"electronic_permittivity": 3.33, "refractive_index": 1.83, "principal_refractive_indices": [1.698, 1.865, 1.908], "birefringence": 0.209, "reflectance_below_the_gap": 0.085, "electronic_polarisability_Å3_per_formula_unit": 34.3, "electronic_permittivity_tensor": [[3.63, 0.04, -0.02], [0.04, 3.14, -0.3], [-0.02, -0.3, 3.23]], "born_charges_e": [{"site": "N", "mean": -0.75, "tensor": [[-0.64, 0.07, 0.13], [0.05, -0.76, 0.08], [0.11, 0, -0.86]]}, {"site": "H1", "mean": 0.64, "tensor": [[0.34, 0.09, 0.13], [0.08, 0.36, -0.11], [0.11, 0.01, 1.21]]}, {"site": "H2", "mean": 0.64, "tensor": [[0.56, -0.41, -0.22], [-0.47, 0.86, 0.39], [-0.31, 0.42, 0.5]]}, {"site": "H3", "mean": 0.49, "tensor": [[0.42, -0.02, 0.04], [-0.07, 0.63, -0.32], [0.04, -0.27, 0.42]]}, {"site": "H4", "mean": 0.02, "tensor": [[-0.08, -0.01, -0.08], [0, 0.04, 0.06], [-0.06, 0.11, 0.09]]}, {"site": "H5", "mean": -0.01, "tensor": [[0.1, 0.01, 0.07], [-0.02, -0.09, -0.06], [0, -0.09, -0.05]]}, {"site": "H6", "mean": 0.02, "tensor": [[-0.03, 0, -0.07], [0.01, 0.15, 0.07], [-0.04, 0.02, -0.05]]}, {"site": "H7", "mean": 0.03, "tensor": [[0.02, -0.01, 0.08], [-0.03, 0.03, -0.15], [0.11, -0.1, 0.05]]}, {"site": "V", "mean": 3.83, "tensor": [[4.62, 0.86, 0.48], [0.29, 3.33, -0.42], [-0.21, -0.3, 3.54]]}, {"site": "C1", "mean": 0.04, "tensor": [[0.02, -0.02, 0.07], [0.06, 0.01, 0.03], [0.01, 0.06, 0.11]]}, {"site": "C2", "mean": 0.39, "tensor": [[0.55, 0.15, -0.11], [0.14, 0.26, -0.04], [-0.1, -0.07, 0.35]]}, {"site": "O1", "mean": -2.44, "tensor": [[-4.35, -0.28, -2.52], [0.11, -1.23, -0.01], [-1.48, -0.16, -1.75]]}, {"site": "O2", "mean": -1.7, "tensor": [[-0.86, -0.11, 0.06], [-0.17, -1.06, 1.0], [0.38, 0.75, -3.18]]}, {"site": "O3", "mean": -1.81, "tensor": [[-1.17, -0.87, 0.73], [-0.17, -2.92, 0.34], [0.52, 0.58, -1.33]]}, {"site": "O4", "mean": -1.58, "tensor": [[-1.93, 0.96, 0.09], [0.47, -1.79, -0.05], [-0.28, 0.41, -1.02]]}, {"site": "O5", "mean": -2.09, "tensor": [[-3.32, 0.45, 1.7], [-0.01, -1.24, 0.45], [1.04, -0.01, -1.71]]}, {"site": "Te", "mean": 4.28, "tensor": [[5.72, -0.87, -0.58], [-0.27, 3.42, -1.26], [0.15, -1.35, 3.7]]}]}, "ground_state": {"method": "r²SCAN+U+rVV10", "program": "dft", "energy_above_hull_meV_per_atom": 170, "magnetic_order": "none"}, "run_times": {"this_property": ["HSE06 single point (34 atoms, 12 k-points): 14 s on 16 vCPUs (Intel Xeon).", "HSE06 DFPT permittivity and Born charges with their ground state (34 atoms, 12 k-points, further k-points of its own for the field's response): 4.9 min on 16 vCPUs (Intel Xeon).", "Together these used 82 vCPU-minutes."]}}